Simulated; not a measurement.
{"formula": "In2Se5", "space_group": "C2/m", "property": "band gap", "method": {"name": "HSE06, without phonons or spin–orbit coupling, but for the values that name the coupling", "program": "dft", "known_error": "In our tests on 150 semiconductors to which it gave 1 to 4 eV, HSE06 missed the measured gap by 0.3 eV on average, and was up to about 1 eV too narrow in ionic ones."}, "notes": ["HSE06's band edges were sought on its k-mesh, at points where the ground state's bands lie at or near their edges, and where its own levels pointed to a narrower gap. So a place that symmetry doesn't fix is usually taken from those bands, and is only rough.", "Coordinates of k are in the reciprocal axes of the conventional cell."], "caution": "The crystal's structure or ground state is in some doubt; see the notes after the results.", "structure": {"cell": {"a": 12.684, "b": 3.935, "c": 9.192, "beta": 123.75}, "sites": [["In", "4i", 0.3883, 0, 0.6129], ["Se", "2a", 0, 0, 0], ["Se", "4i", 0.1761, 0, 0.6113], ["Se", "4i", 0.4022, 0, 0.0926]], "relaxed_in": "r²SCAN+rVV10", "starting_structure": "a calculated one from the Open Quantum Materials Database"}, "values": {"band_gap_eV": 1.53, "gap_type": "indirect", "valence_top_at": "near k = (0, 0.22, 0)", "conduction_bottom_at": "near k = (0.47, 0, −0.31)", "least_direct_gap_eV": 1.77, "least_direct_gap_at": "near k = (0.47, 0, −0.34)", "band_gap_with_spin_orbit_eV": 1.51}, "ground_state": {"method": "r²SCAN+rVV10", "program": "dft", "energy_above_hull_meV_per_atom": 55, "band_gap_eV": 1.06, "magnetic_order": "none"}, "notes_on_the_results": {"notes": ["The gap with spin–orbit coupling is HSE06's, less the 0.02 eV that the coupling takes from the gap in r²SCAN on this structure.", "The remaining notes are on the crystal's structure and ground state.", "Another structure of this formula, one built by analogy with a form of In₂Te₅, in space group Cc, lies 36 meV per atom below the crystal."]}, "run_times": {"this_property": ["HSE06 single point with band energies (7 atoms, 108 k-points, bands at 6 k-points): 22 s on 16 vCPUs (AMD EPYC 9R45).", "r²SCAN single point, 2 runs (7 atoms): 6 s (200 k-points) and 23 s (60 k-points) on 4 vCPUs (AMD EPYC).", "r²SCAN single point with band energies, 3 runs (7 atoms, 60 k-points): from 6 s (bands at 35 k-points) to 9 s (bands at 49 k-points) on 4 vCPUs, summing to 23 s.", "r²SCAN+SOC single point with band energies (7 atoms, 60 k-points, with a search for the band edges over many further k-points): 9 s on 16 vCPUs (AMD EPYC).", "Together these used 12 vCPU-minutes.", "Of these, the runs added for a study of the band edges with spin–orbit coupling (methods run: r²SCAN, r²SCAN+SOC) used 5.9 vCPU-minutes.", "A calculation may also rest on runs that weren't added for it."]}}